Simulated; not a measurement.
{"formula": "PdV2S4", "space_group": "P-1", "property": "relaxed structure and formation energy", "method": {"name": "r²SCAN", "program": "dft", "known_error": "On compounds other than oxides and halides in our tests, it missed measured formation enthalpies by 0.06 eV per atom and volumes by 1.6% on average. Its competing phases and elements may have used any of our builds. Put on one zero, their energies agreed within 0.13 meV per atom in nine of ten, but about one magnetic run in fifty ended in another state."}, "notes": ["A learned potential took the relaxation's first steps, and DFT finished it. No distortion of lower symmetry was looked for, except any that an order of spins or orbitals brings, so the crystal may be unstable against one.", "The hull is built from a list of measured and predicted phases of these elements, in the same method. Most of those were relaxed by a learned potential and then loosely by DFT, which in a few left the potential's cell as it was.", "In our tests the cohesive energies of 22 transition metals missed by 0.4 eV per atom on average, and a compound carries its elements' errors in proportion.", "A label such as S1 counts that element's sites, in the structure's order.", "The formation energy is relative to fcc Pd (ferromagnetic in r²SCAN, unlike the real metal; the moments lower that metal by about 10 meV per Pd atom), bcc V and orthorhombic S₈.", "Its gap is called direct or indirect in the zone of the magnetic cell, which is twice as large as the crystal's primitive cell and folds its bands.", "r²SCAN can choose the wrong magnetic order, or give one to a crystal that really has none."], "caution": "Some of these results are doubtful; see the notes after them.", "structure": {"cell": {"a": 3.484, "b": 5.991, "c": 6.563, "alpha": 63.57, "beta": 81.34, "gamma": 86.35}, "sites": [["Pd", "1a", 0, 0, 0], ["V", "2i", 0.2541, 0.2221, 0.4888], ["S", "2i", 0.1797, 0.7966, 0.7579], ["S", "2i", 0.3012, 0.6858, 0.2996]], "relaxed_in": "r²SCAN", "before_relaxation": {"source": "a calculated one from the Alexandria database", "space_group": "C2/m", "cell": {"a": 12.644, "b": 3.265, "c": 5.909, "beta": 113.79}, "sites": [["Pd", "2a", 0, 0, 0], ["V", "4i", 0.2565, 0, 0.3106], ["S", "4i", 0.1152, 0, 0.4674], ["S", "4i", 0.3513, 0, 0.0101]]}}, "values": {"formation_energy_eV_per_atom": -0.96, "energy_above_hull_meV_per_atom": 56, "cohesive_energy_eV_per_atom": 4.57, "band_gap_eV": 0.16, "gap_is_direct": false, "least_direct_gap_eV": 0.25, "density_g_per_cm3": 4.61, "volume_Å3_per_atom": 17.32, "magnetic_order": "antiferromagnetic", "kind_of_order_is_decided_in_this_method": true, "net_moment_μB_per_formula_unit": 0.0, "dimensions_of_bonding": 3, "is_polar": false, "nearest_neighbours_Å": {"Pd–S": 2.36, "V–S": 2.37}, "neighbours": {"Pd": "6 S (2 at 2.36, 2 at 2.39 and 2 at 3.03 Å) and 2 V at 3.02 Å [PdS₄ square]", "V": "6 S at 2.37 to 2.49 Å, 1 Pd at 3.02 Å and 1 V at 3.03 Å [VS₆ octahedron, angles 76 to 101°]", "S1": "3 V (1 at 2.37, 1 at 2.39 and 1 at 2.42 Å) and 1 Pd at 2.39 Å", "S2": "2 Pd at 2.36 and 3.03 Å and 3 V (1 at 2.39, 1 at 2.46 and 1 at 2.49 Å)"}, "shortest_distances_of_other_pairs_Å": {"Pd–Pd": 3.48}, "lowest_mixture_of_other_formulas": [{"formula": "V5S8", "space_group": "C2/m", "share_of_atoms": 0.464, "formation_energy_eV_per_atom": -1.2, "structure_is_from": "the Materials Project"}, {"formula": "PdS", "space_group": "P4_2/m", "share_of_atoms": 0.286, "formation_energy_eV_per_atom": -0.467, "structure_is_from": "the Materials Project"}, {"formula": "V3S4", "space_group": "C2/m", "share_of_atoms": 0.25, "formation_energy_eV_per_atom": -1.304, "structure_is_from": "the Materials Project"}], "energy_above_that_mixture_meV_per_atom": 56}, "notes_on_the_results": {"notes": ["The crystal's relaxation began in space group C2/m with 7 atoms in the primitive cell, and didn't keep that symmetry.", "Through its 6 S, Pd shares faces with 2 V, edges with 2 Pd, and corners with 12 V. Through its 6 S, V shares a face with 1 Pd, edges with 6 V, and corners with 6 Pd.", "No other structure of this formula was found to lie lower.", "Against the structure on which the magnetic orders were first compared, the lowest one's relaxation strains the crystal by up to 9.3% and shifts atoms by up to 0.20 Å.", "Calculated moments can open a gap as narrow as this crystal's in one that is really a metal, as r²SCAN's do in TaSe₂, though a real gap may also be wider."]}, "run_times": {"relaxation_and_ground_state": ["The learned potential PET-OMat, first guess at the structure, which DFT may not use (7 atoms): 9 s on 4 vCPUs (AMD EPYC).", "r²SCAN single point, 2 runs (7 atoms): 9 s (80 k-points, spin-polarised) and 11 s (384 k-points, light settings) on 4 vCPUs (AMD EPYC).", "r²SCAN single point, 34 runs (spin-polarised): from 6 s (14 atoms, 48 k-points) to 42 s (14 atoms, 392 k-points) on 16 vCPUs (AMD EPYC), summing to 8.9 min.", "r²SCAN relaxation, 13 runs: from 11 s (14 atoms, 80 k-points, spin-polarised, 2 steps) to 78 s (14 atoms, 6×6×6 k-mesh, spin-polarised, 10 steps) on 16 vCPUs (AMD EPYC), summing to 8.1 min.", "r²SCAN single point with band energies, 4 runs (14 atoms, 180 k-points, spin-polarised): from 14 s (bands at 15 k-points) to 31 s (bands at 303 k-points) on 16 vCPUs (AMD EPYC), summing to 89 s.", "Together these used 5.0 vCPU-hours."]}}